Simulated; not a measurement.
{"formula": "C16H12CdN10S2", "space_group": "P-1", "property": "orbital make-up of the electronic states", "method": {"name": "r²SCAN+rVV10, with Löwdin's projections of the states", "program": "our DFT code", "known_error": "In our tests on 61 crystals, our DFT code and VASP agreed within 0.05 eV on a centre and 1 point on a share nine times in ten, but another choice of orbitals often changes a share by 10 to 60% of itself, and typically moves a centre by 0.1 eV, or by 0.3 for an early metal's d and 0.7 for a metal's p."}, "notes": ["Our DFT code projects the states on free atoms' orbitals, made orthogonal by Löwdin's method, and our own script averages over energy, so counts and shares are approximate.", "A shell's centre is the mean energy of the middle 80% of its filled states, over all its element's atoms, and its marks are the means around their 10% and 90% points. Its count includes its share of the bonds, so a formally empty shell has one too.", "In our tests against measurement (in arXiv:1505.05245 and arXiv:2007.11150), r²SCAN put the d states of Zn and Cd 1.6 to 3.2 eV too high.", "Energies are from the valence-band top, and states are counted down to −12 eV, or −17 for Cd 4d. A shell may have gaps between its marks, so its centre is a mean and needn't be a level. Weight in a distant band can pull a mark far out, and the centre too.", "The shares of the highest filled and the lowest empty state are means over any states that are degenerate with them. Those within 0.3 eV can differ, since a flatter band nearby can outweigh that state.", "The rest of the states lies in shells that aren't named, such as most elements' outer s, or in no orbital, as between the atoms. Most metals' empty p shells aren't projected on, so their neighbours' counts and shares take in part of that weight.", "The remaining notes are on the crystal's structure and ground state.", "The gap in r²SCAN+rVV10 is typically 20 to 30% too narrow, by our tests."], "caution": "Some of these results are doubtful; see the notes after them.", "structure": {"cell": {"a": 5.705, "b": 8.156, "c": 10.17, "alpha": 86.59, "beta": 80.99, "gamma": 90.79}, "sites": [["Cd", "1a", 0, 0, 0], ["C", "2i", 0.0106, 0.596, 0.6704], ["C", "2i", 0.0628, 0.3509, 0.8174], ["C", "2i", 0.0883, 0.2013, 0.4866], ["C", "2i", 0.1413, 0.7881, 0.4447], ["C", "2i", 0.158, 0.3003, 0.3714], ["C", "2i", 0.2408, 0.5034, 0.1134], ["C", "2i", 0.2921, 0.6766, 0.4944], ["C", "2i", 0.4615, 0.0542, 0.1632], ["N", "2i", 0.0519, 0.723, 0.0733], ["N", "2i", 0.0503, 0.5097, 0.213], ["N", "2i", 0.2293, 0.5816, 0.6064], ["N", "2i", 0.2447, 0.6303, 0.0282], ["N", "2i", 0.2895, 0.0722, 0.1149], ["H", "2i", 0.2015, 0.8633, 0.3539], ["H", "2i", 0.2137, 0.1183, 0.5232], ["H", "2i", 0.2205, 0.3087, 0.7579], ["H", "2i", 0.338, 0.2997, 0.3186], ["H", "2i", 0.3665, 0.4051, 0.1051], ["H", "2i", 0.4709, 0.66, 0.4427], ["S", "2i", 0.3023, 0.9634, 0.7658]], "relaxed_in": "r²SCAN+rVV10", "starting_structure": "a measured one from the Crystallography Open Database"}, "values": {"filled_shells": {"Cd 4d": {"electrons_per_atom": 10.0, "centre_eV": -6.62, "lower_mark_eV": -7.5, "upper_mark_eV": -4.9}, "C 2p": {"electrons_per_atom": 2.6, "centre_eV": -5.15, "lower_mark_eV": -10.2, "upper_mark_eV": -1.3}, "N 2p": {"electrons_per_atom": 3.5, "centre_eV": -4.18, "lower_mark_eV": -10.0, "upper_mark_eV": -0.9}, "H 1s": {"electrons_per_atom": 0.7, "centre_eV": -6.51, "lower_mark_eV": -10.5, "upper_mark_eV": -3.7}, "S 3p": {"electrons_per_atom": 4.4, "centre_eV": -1.74, "lower_mark_eV": -5.7, "upper_mark_eV": -0.1}}, "shares_within_0.3_eV_of_the_valence_band_top_percent": {"S 3p": 65, "N 2p": 28, "C 2p": 3, "Cd 4d": 2, "the rest": 3}, "shares_within_0.3_eV_of_the_conduction_band_bottom_percent": {"C 2p": 66, "N 2p": 28, "the rest": 6}, "shares_of_the_highest_filled_state_percent": {"S 3p": 63, "N 2p": 28, "C 2p": 4, "Cd 4d": 2, "the rest": 3}, "shares_of_the_lowest_empty_state_percent": {"C 2p": 63, "N 2p": 30, "the rest": 7}}, "ground_state": {"method": "r²SCAN+rVV10", "program": "our DFT code", "energy_above_hull_meV_per_atom": 259, "magnetic_order": "none"}, "notes_on_the_results": {"notes": ["What a shell has below the lowest energy that is counted, as in the 2s bands of N, O and F, is left out, so its count can be short. That limit may run through a band here, so the marks and centres of C 2p and H 1s may depend on it.", "The remaining notes are on the crystal's structure and ground state.", "Its volume ends 5% smaller than in the measured structure from which it began. The calculation leaves out thermal and zero-point expansion."]}, "run_times": {"this_property": ["Our DFT code, r²SCAN+rVV10 single point with density of states (41 atoms, 45 k-points, 420-point k-mesh for the density of states): 89 s on 16 vCPUs (AMD EPYC)."]}}